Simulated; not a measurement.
{"formula": "Cs2RuCl4F2", "space_group": "I4/mmm", "property": "refractive index and optical absorption", "method": {"name": "r²SCAN+rVV10 by independent particles, moved to HSE06's gap, without excitons, local fields, phonons or spin–orbit coupling", "program": "dft", "known_error": "We have no test on magnets, and in our tests on 54 other crystals with direct gaps over 1.2 eV, it missed the refractive index measured below the gap by 3% on average."}, "notes": ["The onsets share the error of HSE06's gap. In our one test on a magnet of a 4d or 5d metal HSE06's gap was about 2 eV wider than the measured one, and in 44 magnetic insulators of 3d metals it missed by 0.7 eV on average.", "The remaining notes are on the crystal's structure and ground state.", "Without a U, the gap in r²SCAN+rVV10 of a compound with moments on an open d shell can be several times too narrow.", "r²SCAN+rVV10 can choose the wrong magnetic order, or give one to a crystal that really has none."], "caution": "Some of these results are doubtful; see the notes after them.", "structure": {"cell": {"a": 6.977, "c": 10.029}, "sites": [["Cs", "4d", 0, 0.5, 0.25], ["Ru", "2a", 0, 0, 0], ["Cl", "8h", 0.2383, 0.2383, 0], ["F", "4e", 0, 0, 0.1889]], "relaxed_in": "r²SCAN+rVV10", "starting_structure": "a calculated one, made by putting other elements into a structure from the Materials Project or the Crystallography Open Database and relaxing it with the learned potential PET-OMat"}, "values": {"refractive_index_at_long_wavelengths": 1.76, "electronic_permittivity": 3.09, "refractive_index_at_589_nm": 1.8, "refractive_index_at_589_nm_by_polarisation": {"across c": 1.85, "along c": 1.71}, "birefringence_at_long_wavelengths": 0.115, "birefringence_at_589_nm": 0.137, "abbe_number": null, "onset_of_direct_absorption_at_1_per_μm_eV": 3.53, "onset_above_band_gap_eV": 1.18, "onset_of_direct_absorption_at_10_per_μm_eV": 4.38, "direct_absorption_at_589_nm_per_μm": 0, "efficiency_of_an_ideal_solar_cell_0.5_μm_thick_by_direct_absorption_percent": 1.5}, "ground_state": {"method": "r²SCAN+rVV10", "program": "dft", "energy_above_hull_meV_per_atom": 14, "magnetic_order": "antiferromagnetic", "kind_of_order_is_decided_in_this_method": false}, "notes_on_the_results": {"notes": ["Every transition is moved up by 1.50 eV, which makes the least direct gap 2.36 eV, as in HSE06. That is also its band gap, to within 0.02 eV.", "The transition across r²SCAN+rVV10's least direct gap is forbidden or nearly so: its Kane energy 2|p|²/m is under 0.01 eV. No transition at that point up to 3.0 eV higher has a mean Kane energy of 1 eV.", "Direct absorption that is under 1 per μm, but can still matter in a thick piece, begins at the least direct gap of 2.36 eV.", "Some polarisation reaches 1 per μm at 2.47 eV, but from 2.51 to 3.53 eV none does, and only at 3.55 eV do they all. By axis, it is first reached at 3.53 eV across c and 2.47 eV along c. In between, the strongest absorption falls back to 0.00 per μm, at 2.72 eV.", "Up to 9 eV, the mean ε₂, smoothed by 0.1 eV, has 6 peaks, of which the lowest in energy and the most prominent are 2.0 at 4.5 eV, 3.5 at 6.2 eV, 2.9 at 6.6 eV and 2.5 at 7.2 eV.", "The mean index rises by 0.0215 from 656 to 486 nm, for an Abbe number of 37.3, which doesn't count, since the crystal absorbs at or near those wavelengths.", "Sunlight (AM1.5G) offers 8.1 mA/cm² above the band gap of 2.35 eV, of which a film 500 nm thick on a mirror, with no reflection at its front, absorbs 0.8. With only the radiative loss of a perfect absorber with that gap, a film's efficiency would be 1.5%. That is as uncertain as the absorption near the edge.", "The shift exceeds the gap that it corrects, so the strength of the absorption near the edge is uncertain. Where that absorption is strong, the index is uncertain too, even at long wavelengths. In a magnet one shift for all transitions is crude, and those within an ion's own shell, which colour many such crystals, are missing.", "The order of its spins splits polarisations that the given structure makes alike, so the spread of the onsets is unsure, and the birefringence may owe something to that order.", "A weaker band lies below the main absorption, and the onset at 1 per μm may be either's.", "The remaining notes are on the crystal's structure and ground state.", "The magnetic order is undecided, since the lowest states are too close to rank with confidence.", "The gap depends on the order: in r²SCAN+rVV10 and on the same k-points, another state, with a net moment of 2.0 μB per formula unit, has a gap that is 0.16 eV narrower.", "The ground state leaves out spin–orbit coupling, which is strong on Ru, and can change or remove the moments, and with them the order and any gap."]}, "run_times": {"this_property": ["HSE06 single point with band energies (18 atoms, 3×3×3 k-mesh, bands at 5 k-points, spin-polarised): 51 s on 16 vCPUs (Intel Xeon).", "r²SCAN+rVV10 single point with independent-particle optics (18 atoms, 108 k-points, 174 bands, k·p interpolation between the k-points, spin-polarised): 92 s on 16 vCPUs (Intel Xeon).", "r²SCAN+rVV10 single point with independent-particle optics (18 atoms, 108 k-points, 1 k-point for the optics, 38 empty bands, spin-polarised): 46 s on 16 vCPUs (Intel Xeon).", "Together these used 50 vCPU-minutes."]}}